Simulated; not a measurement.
{"formula": "Ni2IrAu", "space_group": "P4/mmm", "property": "magnetic ground state among collinear orders", "method": {"name": "r²SCAN", "program": "dft", "known_error": "On metals of V to Ni other than oxides and halides in our tests, it told rightly whether a magnet has a net moment or is an antiferromagnet in 82 of 96, made strong magnets' net moments 14% too large on average, and gave moments to 13 of 22 that have no magnetic order. Its competing phases and elements may have used any of our builds. Put on one zero, their energies agreed within 0.13 meV per atom in nine of ten, but about one magnetic run in fifty ended in another state."}, "notes": ["The moments are spins alone, and a site's is that within a sphere whose radius is about 0.4 of its atom's shortest bond.", "The values with spin–orbit coupling rest on a further run, with no atom moved and the spins started along c. All the others leave it out.", "Plain r²SCAN's moments in the antiferromagnetic metals that we tested were about right where the measured ones are large, but 1 to 2 μB too high where those are about 2 μB or less. Plain r²SCAN also gives moments, small or large, to many metals that have no magnetic order."], "caution": "Some of these results are doubtful; see the notes after them.", "structure": {"cell": {"a": 2.71, "c": 7.242}, "sites": [["Ni", "2g", 0, 0, 0.2345], ["Ir", "1c", 0.5, 0.5, 0], ["Au", "1d", 0.5, 0.5, 0.5]], "relaxed_in": "r²SCAN", "starting_structure": "a calculated one from the Alexandria database"}, "values": {"magnetic_order": "antiferromagnetic", "kind_of_order_is_decided_in_this_method": false, "net_moment_μB_per_formula_unit": 0.0, "site_moments_μB": {"Ni": [0.7, -0.7], "Ir": [0.61, -0.61]}, "with_spin_orbit": {"sizes_of_spin_moments_μB": {"Ni": 0.65, "Ir": 0.55}}, "without_it_on_the_same_k_points": {"sizes_of_spin_moments_μB": {"Ni": 0.69, "Ir": 0.6}}, "list_of_orders": [{"order": "the ground state's order (spins opposed in none of the Ni–Ni pairs at 2.71 Å, none at 3.40 Å and 1/5 at 3.84 Å)", "energy_meV_per_magnetic_atom": -3.0}, {"order": "parallel spins", "energy_meV_per_magnetic_atom": 0}, {"order": "spins opposed in none of the Ni–Ni pairs at 2.71 Å, all at 3.40 Å and 1/5 at 3.84 Å (no moment on Ir)", "energy_meV_per_magnetic_atom": 9.7}, {"order": "spins opposed in all of the Ni–Ni pairs at 2.71 Å, all at 3.40 Å and 1/5 at 3.84 Å (0.4 μB on Ni and no moment on Ir)", "energy_meV_per_magnetic_atom": 14.7}]}, "ground_state": {"method": "r²SCAN", "program": "dft", "energy_above_hull_meV_per_atom": 88}, "notes_on_the_results": {"notes": ["By their coarse meshes of k-points, the list's energies can be several meV off.", "The magnetic order is undecided, since the lowest states are too close to rank with confidence. One of them has a net moment of 2.0 μB per formula unit, and the values are for another. Spins are parallel out to 3.40 Å, and opposed in 1/5 of the Ni–Ni pairs at 3.84 Å and in none at 4.35 Å. The spins form (001) layers 1.7 to 3.8 Å apart, three up and three down.", "This is the lowest state found from 15 collinear starts. The list's distances and energies, per Ni or Ir atom, are from rougher runs with fewer k-points, on the structure relaxed from parallel spins. With the full k-points, and relaxed only where that promised a gain, this state lies 3.6 meV per Ni or Ir atom below parallel spins. Relaxing this order promised next to no gain, so its structure is the one to which the parallel start relaxed. The list leaves out further states, from +15.5 up."]}}